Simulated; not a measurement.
{"formula": "PbTe", "space_group": "Fm-3m", "property": "the gap in a hybrid made for molecules, with unscreened exchange at long range", "method": {"name": "a long-range corrected hybrid, starting from the crystal as relaxed in r²SCAN+rVV10", "program": "dft", "settings": {"hybrid": "CAM-B3LYP"}, "run_in": "CAM-B3LYP", "as_run": ["The DFT code calculated the crystal as relaxed in r²SCAN+rVV10, with no atom moved, in CAM-B3LYP, which has 19% exact exchange at short range and 65% at long range, with parameters fitted to molecules."], "in_general": "CAM-B3LYP (Yanai et al., 2004) and LC-ωPBE (Vydrov and Scuseria, 2006) lack a crystal's screening. Spin–orbit coupling and zero-point motion are left out. Allowing for those, in our tests CAM-B3LYP's gaps were 1 to 3 eV too wide in semiconductors and main-group oxides, and LC-ωPBE's 4 to 5, reaching 5 and 7 with partly filled d shells. CAM-B3LYP was within about 1 eV in alkali halides and alkaline-earth fluorides. The DFT code gives the levels and the moments. Our own scripts find the band edges, taking levels between the k-mesh's points from a like hybrid of shorter range.", "caveats": ["Spin–orbit coupling, which is left out, may narrow this gap. In our tests on 186 insulators with lead, pooled over methods from PBE and r²SCAN to hybrids and G₀W₀, it took 0.3 eV off the gap in the median, and up to 1.4."]}, "notes": ["The DFT code calculated the crystal as relaxed in r²SCAN+rVV10, with no atom moved, in CAM-B3LYP, which has 19% exact exchange at short range and 65% at long range, with parameters fitted to molecules."], "structure": {"cell": {"a": 6.492}, "sites": [["Pb", "4a", 0, 0, 0], ["Te", "4b", 0.5, 0.5, 0.5]], "relaxed_in": "r²SCAN+rVV10", "starting_structure": "a measured one from the Crystallography Open Database"}, "values": {"band_gap_by_CAM-B3LYP_in_eV": 3.32}, "notes_on_the_results": {"notes": ["Band gap (CAM-B3LYP): 3.32 eV, direct, at L. Spin–orbit coupling, which is left out, may narrow this gap. In our tests on 186 insulators with lead, pooled over methods from PBE and r²SCAN to hybrids and G₀W₀, it took 0.3 eV off the gap in the median, and up to 1.4. r²SCAN+rVV10's own gap is 1.02 eV, and direct."]}, "run_times": {"this_calculation": ["CAM-B3LYP single point (2 atoms, 6×6×6 k-mesh): 6 s on 16 vCPUs (Intel Xeon).", "The DFT code, double-range-separated hybrid single point with band energies (2 atoms, 6×6×6 k-mesh, bands at 1 k-point): 17 s on 16 vCPUs (Intel Xeon).", "Together these used 6.1 vCPU-minutes."]}}